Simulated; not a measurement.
{"formula": "Sc3I7Br", "space_group": "P3m1", "property": "relaxed structure and formation energy", "method": {"name": "r²SCAN+rVV10", "program": "our DFT code", "known_error": "On layered crystals in our tests, it missed measured formation enthalpies by 0.08 eV per atom and volumes by 1.9% on average. Its competing phases and elements may have used any of our builds. Put on one zero, their energies agreed within 0.13 meV per atom in nine of ten, but about one magnetic run in fifty ended in another state."}, "notes": ["A learned potential took the relaxation's first steps, and DFT finished it. No distortion of lower symmetry was looked for, except any that an order of spins or orbitals brings, so the crystal may be unstable against one.", "The values with spin–orbit coupling rest on a further run, with no atom moved and the spins started along c. All the others leave it out. In our tests on six compounds, our DFT code and VASP differed by 0.01 eV per atom on average in the coupling's effect on the formation energy.", "The hull is built from a list of measured and predicted phases of these elements, in the same method. Most of those were relaxed by a learned potential and then loosely by DFT, which in a few left the potential's cell as it was.", "In our tests the cohesive energies of 22 transition metals missed by 0.4 eV per atom on average, and a compound carries its elements' errors in proportion.", "The states at the Fermi level are averaged over about 0.1 eV.", "A label such as I1 counts that element's sites, in the structure's order.", "Our list of phases has no other structure of this formula, so none was compared.", "Without a U, r²SCAN+rVV10 can turn an insulating oxide or halide with moments into a metal.", "r²SCAN+rVV10 can give a metal moments that are too large, or that the real one lacks, and can choose the wrong order."], "caution": "Some of these results are doubtful; see the notes after them.", "structure": {"cell": {"a": 8.14, "c": 6.771}, "sites": [["Sc", "3d", 0.169, 0.831, 0], ["I", "1a", 0, 0, 0.2555], ["I", "3d", 0.4988, 0.5012, 0.2508], ["I", "3d", 0.8337, 0.1663, 0.7544], ["Br", "1b", "1/3", "2/3", 0.777]], "relaxed_in": "r²SCAN+rVV10", "before_relaxation": {"source": "a calculated one from the Alexandria database", "space_group": "P3m1", "cell": {"a": 8.248, "c": 7.383}, "sites": [["Sc", "3d", 0.1687, 0.8313, 0], ["I", "1a", 0, 0, 0.2371], ["I", "3d", 0.4976, 0.5024, 0.2295], ["I", "3d", 0.8359, 0.1641, 0.7731], ["Br", "1b", "1/3", "2/3", 0.7953]]}}, "values": {"formation_energy_eV_per_atom": -1.452, "energy_above_hull_meV_per_atom": 15, "cohesive_energy_eV_per_atom": 3.66, "band_gap_eV": 0.0, "states_at_fermi_level_per_eV_per_atom": 0.38, "unenhanced_sommerfeld_coefficient_mJ_per_K2_per_mol_of_atoms": 0.9, "density_g_per_cm3": 4.71, "volume_Å3_per_atom": 35.32, "magnetic_order": "ferromagnetic", "kind_of_order_is_decided_in_this_method": false, "net_moment_μB_per_formula_unit": 1.0, "formation_energy_with_spin_orbit_eV_per_atom": -1.435, "band_gap_with_spin_orbit_eV": 0.0, "states_at_fermi_level_with_spin_orbit_per_eV_per_atom": 0.38, "dimensions_of_bonding": 2, "is_polar": true, "nearest_neighbours_Å": {"Sc–Br": 2.77, "Sc–I": 2.88}, "neighbours": {"Sc": "1 Br at 2.77 Å and 5 I (2 at 2.88, 2 at 2.89 and 1 at 2.94 Å) [ScBrI₅ octahedron]", "I1": "3 Sc at 2.94 Å", "I2": "2 Sc at 2.88 Å (88° apart)", "I3": "2 Sc at 2.89 Å (91° apart)", "Br": "3 Sc at 2.77 Å"}, "lowest_mixture_of_other_formulas": [{"formula": "ScI3", "space_group": "R-3", "share_of_atoms": 0.711, "formation_energy_eV_per_atom": -1.437, "structure_is_by_analogy": true}, {"formula": "Sc12I25", "space_group": "P-1", "share_of_atoms": 0.153, "formation_energy_eV_per_atom": -1.326, "structure_is_from": "the Materials Project"}, {"formula": "ScBr2", "space_group": "R3m", "share_of_atoms": 0.136, "formation_energy_eV_per_atom": -1.782, "structure_is_from": "Alexandria"}], "energy_above_that_mixture_meV_per_atom": 15}, "notes_on_the_results": {"notes": ["Through its 5 I and 1 Br, Sc shares edges with 4 Sc.", "The strongest bonds, judged by their lengths, form layers, and the shortest contact between those is I–I at 4.11 Å.", "The formation energy is relative to hcp Sc (ferromagnetic in r²SCAN+rVV10, unlike the real metal; the moments lower that metal by about 40 meV per Sc atom), solid I₂ and solid Br₂.", "The magnetic order is undecided, since the lowest states are too close to rank with confidence.", "Its Fermi level lies about 0.2 eV above a gap of about 1.8 eV, with 1 electron between them for every 11 atoms."]}, "run_times": {"relaxation_and_ground_state": ["The learned potential PET-MAD, first guess at the structure, which DFT may not use (11 atoms): 14 s on 4 vCPUs (AMD EPYC).", "Our DFT code, r²SCAN+rVV10 single point, 5 runs (11 atoms): from 14 s (48 k-points, spin-polarised, light settings) to 40 s (36 k-points, spin-polarised) on 4 vCPUs (Intel Xeon), summing to 2.5 min.", "Our DFT code, r²SCAN+rVV10 single point, 9 runs (spin-polarised, light settings): from 9 s (11 atoms, 48 k-points) to 40 s (22 atoms, 36 k-points) on 16 vCPUs, summing to 3.6 min.", "Our DFT code, r²SCAN+rVV10 relaxation, 4 runs (spin-polarised): from 19 s (11 atoms, 252 k-points, 2 steps) to 74 s (11 atoms, 288 k-points, 2 steps) on 16 vCPUs, summing to 3.8 min.", "Our DFT code, r²SCAN+rVV10 single point with band energies, 2 runs (11 atoms, 288 k-points, spin-polarised): 26 s (bands at 8 k-points) and 60 s (bands at 90 k-points) on 16 vCPUs (Intel Xeon).", "Our DFT code, r²SCAN+rVV10 single point with density of states (11 atoms, 60 k-points, 480-point k-mesh for the density of states, spin-polarised): 41 s on 16 vCPUs (Intel Xeon).", "Our DFT code, r²SCAN+rVV10+SOC single point with density of states (11 atoms, 60 k-points, 480-point k-mesh for the density of states): 76 s on 16 vCPUs (Intel Xeon).", "Together these used 3.1 vCPU-hours."]}}